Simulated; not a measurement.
{"formula": "Cs2PbBr2Cl4", "space_group": "I4/mmm", "property": "spin–orbit splittings at the band edges", "method": {"name": "r²SCAN with spin–orbit coupling", "program": "dft", "known_error": "In our tests on 11 semiconductors with no atom heavier than tellurium, r²SCAN's split-off energies were typically 5% under the measured ones (in Carrier and Wei, arXiv:cond-mat/0403409), while its gaps are usually too narrow, and its spin splittings have had only one test against measurement (Sakano et al., arXiv:1205.3005)."}, "notes": ["The bands, and so the gap, were made self-consistent with spin–orbit coupling, with no atom moved.", "The crystal has an inversion, which with time reversal keeps every level twofold, so no band's spins are split."], "caution": "The crystal's structure or ground state is in some doubt; see the notes after the results.", "structure": {"cell": {"a": 7.553, "c": 10.264}, "sites": [["Cs", "4d", 0, 0.5, 0.25], ["Pb", "2a", 0, 0, 0], ["Br", "4e", 0, 0, 0.2603], ["Cl", "8h", 0.24, 0.24, 0]], "relaxed_in": "r²SCAN+rVV10", "starting_structure": "a calculated one from the Alexandria database"}, "values": {"r²SCAN_gap_without_the_coupling_eV": 1.04, "r²SCAN_gap_with_the_coupling_eV": 0.97, "valence_top_at": "Γ", "conduction_bottom_at": "Γ", "valence_spin_splitting_meV": 0, "valence_spin_splitting_coefficient_α_eV_Å": 0, "conduction_spin_splitting_meV": 0, "conduction_spin_splitting_coefficient_α_eV_Å": 0}, "ground_state": {"method": "r²SCAN+rVV10", "program": "dft", "energy_above_hull_meV_per_atom": 8, "magnetic_order": "none"}, "notes_on_the_results": {"notes": ["Without the coupling, neither edge is a threefold level that lies clear of the other bands, so no split-off energy is given.", "The remaining notes are on the crystal's structure and ground state.", "At its size, the gap in r²SCAN+rVV10 is typically 20 to 40% too narrow, by our tests, and can be under half the real one."]}, "run_times": {"this_property": ["r²SCAN single point, 2 runs (9 atoms): 6 s (3×3×3 k-mesh) and 10 s (5×5×5 k-mesh) on 4 vCPUs (Intel Xeon).", "r²SCAN single point with band energies, 2 runs (9 atoms, 3×3×3 k-mesh): 9 s (bands at 10 k-points) and 14 s (bands at 37 k-points) on 4 vCPUs (Intel Xeon).", "r²SCAN+SOC single point with band energies (9 atoms, 3×3×3 k-mesh, with a search for the band edges over many further k-points): 5 s on 16 vCPUs (AMD EPYC).", "Together these used 3.9 vCPU-minutes."]}}